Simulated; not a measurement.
{"formula": "Pb2WO5", "space_group": "C2/m", "property": "Seebeck coefficient against doping and temperature", "of": {"carriers": "electrons"}, "method": {"name": "Boltzmann equation at a constant relaxation time, on r²SCAN's bands with spin–orbit coupling", "program": "The DFT code and BoltzTraP2 26.3.1", "known_error": "In our only tests with gaps over 1 eV in r²SCAN, on three oxides and TiCoSb, whose gaps reach 2.2 eV, it fell short of all 14 measured coefficients, typically by a third."}, "notes": ["BoltzTraP2 interpolated the bands from 207 k-points that symmetry leaves distinct, and misses further points near the edges by about 1 meV.", "Each mass is that of one parabolic band with as many electrons and the same conductivity or Seebeck coefficient.", "The values without an axis are for grains of all orientations side by side. In so low a symmetry the axes are the conductivity's principal ones, which are found anew at each doping and temperature.", "While one sign of carrier conducts, the coefficient depends on how the relaxation time changes with energy, and not on its length. The second set of values has scattering in proportion to the density of states, which in doped crystals missed measurements by more, nearly always falling short, and sometimes had the wrong sign.", "The highest power factor is sought among the dopings of 10¹⁷ to 10²¹ per cm³ that give the coefficient the carriers' own sign, and leave the Fermi level within 0.5 eV of the gap.", "Doping only moves the Fermi level in the static crystal's bands, which is crude at 10²¹ per cm³. Phonon drag and polarons are left out, and whether the crystal can be so doped or so heated isn't calculated.", "The remaining notes are on the crystal's structure and ground state.", "In a wide-gap oxide of Ti, V, Nb, Ta, Mo or W, the gap in r²SCAN is typically 0 to 15% below the measured edge of absorption, by our tests.", "With spin–orbit coupling a gap in r²SCAN is usually too narrow, so it needn't be nearer the real one than the gap without."], "structure": {"cell": {"a": 14.28, "b": 5.835, "c": 7.381, "beta": 113.32}, "sites": [["Pb", "4i", 0.0111, 0, 0.253], ["Pb", "4i", 0.3649, 0, 0.8864], ["W", "4i", 0.3315, 0, 0.3396], ["O", "4g", 0, 0.2471, 0], ["O", "4i", 0.2008, 0, 0.304], ["O", "4i", 0.411, 0, 0.599], ["O", "8j", 0.1446, 0.2568, 0.7801]], "relaxed_in": "r²SCAN", "starting_structure": "a calculated one from the Materials Project"}, "values": {"net_doping_per_cm3": [1e+18, 1e+19, 1e+20, 1e+21], "seebeck_coefficient_microvolt_per_K": {"300 K": [-537, -340, -152, -30], "600 K": [-616, -418, -224, -56], "900 K": [-659, -461, -264, -82]}, "seebeck_coefficient_with_scattering_by_density_of_states_microvolt_per_K": {"300 K": [-502, -306, -121, -8], "600 K": [-574, -377, -182, -16], "900 K": [-615, -417, -220, -34]}, "seebeck_coefficient_by_axis_microvolt_per_K": {"best conducting": {"300 K": [-535, -337, -149, -33], "600 K": [-613, -415, -221, -60], "900 K": [-656, -458, -270, -84]}, "second": {"300 K": [-537, -340, -153, -29], "600 K": [-620, -422, -229, -55], "900 K": [-664, -466, -261, -79]}, "third": {"300 K": [-548, -350, -159, -16], "600 K": [-614, -416, -218, -46], "900 K": [-652, -453, -256, -81]}}, "conductivity_over_relaxation_time_1e18_per_ohm_m_s": {"300 K": [0.027, 0.27, 2.7, 21], "600 K": [0.025, 0.25, 2.5, 18], "900 K": [0.022, 0.22, 2.1, 15]}, "conductivity_over_relaxation_time_by_axis_1e18_per_ohm_m_s": {"best conducting": {"300 K": [0.037, 0.37, 3.6, 29], "600 K": [0.033, 0.33, 3.2, 25], "900 K": [0.028, 0.28, 2.8, 21]}, "second": {"300 K": [0.034, 0.34, 3.3, 26], "600 K": [0.032, 0.32, 3.1, 23], "900 K": [0.028, 0.28, 2.7, 20]}, "third": {"300 K": [0.011, 0.11, 1.1, 6.9], "600 K": [0.011, 0.11, 1.0, 6.4], "900 K": [0.0089, 0.089, 0.85, 5.6]}}, "fermi_level_above_the_conduction_band_bottom_eV": {"300 K": [-0.1, -0.04, 0.04, 0.24], "600 K": [-0.25, -0.13, 0.0, 0.23], "900 K": [-0.43, -0.25, -0.06, 0.2]}, "conductivity_mass_in_electron_masses": {"300 K": [1.0, 1.0, 1.1, 1.4], "600 K": [1.1, 1.1, 1.1, 1.5], "900 K": [1.3, 1.3, 1.3, 1.8]}, "seebeck_mass_in_electron_masses": {"300 K": [1.4, 1.4, 1.3, 0.99], "600 K": [1.3, 1.3, 1.3, 0.95], "900 K": [1.2, 1.2, 1.2, 0.95]}, "highest_power_factor_over_relaxation_time_1e10_W_per_m_K2_s": {"300 K": 6.2, "600 K": 14, "900 K": 18}, "doping_at_that_power_factor_per_cm3": {"300 K": 1e+20, "600 K": 2e+20, "900 K": 3e+20}, "seebeck_coefficient_at_that_power_factor_microvolt_per_K": {"300 K": -147, "600 K": -163, "900 K": -179}, "gap_of_these_bands_eV": 3.24}, "ground_state": {"method": "r²SCAN", "program": "dft", "energy_above_hull_meV_per_atom": 5, "magnetic_order": "none"}, "notes_on_the_results": {"notes": ["The bands have a gap of 3.24 eV, against a gap of 3.36 eV without spin–orbit coupling.", "Within 0.3 eV of their bottom, the conduction bands have minima at the zone-boundary point k = (1, 0, −0.5) (one valley). Here k is in the reciprocal axes of the conventional cell. Valleys with a barrier of under 15 meV between them count as one."]}, "run_times": {"this_property": ["r²SCAN+SOC single point with band energies, 3 runs (16 atoms, 36 k-points): from 20 s (bands at 40 k-points) to 75 s (bands at 177 k-points) on 16 vCPUs (AMD EPYC), summing to 1.9 min.", "BoltzTraP2, band interpolation and Boltzmann transport (16 atoms, 9 bands, 207 irreducible k-points): 5 s on 4 vCPUs (Intel Xeon).", "BoltzTraP2, band interpolation and search for valleys (16 atoms, 9 bands, 207 irreducible k-points): 3 s on 4 vCPUs (Intel Xeon).", "Together these used 31 vCPU-minutes."]}}